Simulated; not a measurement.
{"formula": "C16H28N2O10PtS4", "space_group": "P-1", "property": "band gap", "method": {"name": "HSE06, without phonons or spin–orbit coupling, but for the values that name the coupling", "program": "dft", "known_error": ""}, "notes": ["The change that spin–orbit coupling makes to the gap is from HSE06 made self-consistent with it.", "Coordinates of k are in the reciprocal axes of the conventional cell."], "structure": {"cell": {"a": 6.114, "b": 8.314, "c": 12.527, "alpha": 103.74, "beta": 95.8, "gamma": 108.72}, "sites": [["N", "2i", 0.2689, 0.367, 0.817], ["H", "2i", -0.0125, 0.3425, 0.3591], ["H", "2i", -0.018, 0.0557, 0.6707], ["H", "2i", 0.0051, 0.44, 0.7461], ["H", "2i", 0.0894, 0.7202, 0.1804], ["H", "2i", 0.0951, 0.1354, 0.4961], ["H", "2i", 0.11, 0.3534, 0.5566], ["H", "2i", 0.218, 0.8638, 0.388], ["H", "2i", 0.2178, 0.8278, 0.7215], ["H", "2i", 0.2934, 0.2597, 0.8377], ["H", "2i", 0.309, 0.4664, 0.8924], ["H", "2i", 0.3491, 0.7411, 0.5783], ["H", "2i", 0.3837, 0.5416, 0.2064], ["H", "2i", 0.4049, 0.1657, 0.6496], ["H", "2i", 0.428, 0.5497, 0.7328], ["Pt", "1a", 0, 0, 0], ["C", "2i", 0.0348, 0.8259, 0.3478], ["C", "2i", 0.021, 0.3196, 0.7607], ["C", "2i", 0.1316, 0.2368, 0.5755], ["C", "2i", 0.3127, 0.7604, 0.0262], ["C", "2i", 0.3865, 0.2861, 0.6347], ["C", "2i", 0.4339, 0.9304, 0.1234], ["C", "2i", 0.4394, 0.6551, 0.4382], ["C", "2i", 0.4416, 0.428, 0.7458], ["O", "2i", 0.1821, 0.7155, 0.6643], ["O", "2i", 0.2832, 0.5091, 0.4116], ["O", "2i", 0.4023, 0.6456, 0.0149], ["O", "2i", 0.3851, 0.0578, 0.8159], ["O", "2i", 0.4724, 0.7795, 0.5317], ["S", "2i", 0.0548, 0.7345, 0.9436], ["S", "2i", 0.3103, 0.0901, 0.1463]], "relaxed_in": "r²SCAN+rVV10", "starting_structure": "a measured one from the Crystallography Open Database"}, "values": {"band_gap_eV": 2.13, "gap_type": "indirect", "valence_top_at": "zone-boundary point k = (0, 0, 0.5)", "conduction_bottom_at": "zone-boundary point k = (0.5, −0.5, 0)", "least_direct_gap_eV": 2.26, "least_direct_gap_at": "zone-boundary point k = (0.5, −0.5, 0)", "band_gap_with_spin_orbit_eV": 2.01, "least_direct_gap_with_spin_orbit_eV": 2.1}, "ground_state": {"method": "r²SCAN+rVV10", "program": "dft", "energy_above_hull_meV_per_atom": 131, "band_gap_eV": 1.27, "band_gap_with_spin_orbit_eV": 1.16, "magnetic_order": "none"}, "notes_on_the_results": {"notes": ["The remaining notes are on the crystal's structure and ground state.", "Its volume ends 5% smaller than in the measured structure from which it began. The calculation leaves out thermal and zero-point expansion."]}, "run_times": {"this_property": ["HSE06 single point with band energies (61 atoms, 24 k-points, bands at 4 k-points): 47 s on 32 vCPUs (Intel Xeon).", "HSE06 single point with band energies (61 atoms, 8 k-points, bands at 2 k-points): 42 s on 16 vCPUs (Intel Xeon).", "HSE06+SOC single point with band energies (61 atoms, 8 k-points, bands at 2 k-points): 2.7 min on 32 vCPUs (Intel Xeon).", "Together these used 2.1 vCPU-hours."]}}